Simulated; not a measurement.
{"formula": "NaBi2SbO6", "space_group": "R3", "property": "refractive index and optical absorption", "method": {"name": "r²SCAN by independent particles, moved to HSE06's gap, without excitons, local fields, phonons or spin–orbit coupling", "program": "dft", "known_error": "In our tests on 54 crystals with direct gaps over 1.2 eV, it missed the refractive index measured below the gap by 3% on average, while Abbe numbers were about a quarter too high, and absorption near the edge was often only half the measured."}, "notes": ["The onsets share the error of HSE06's gap. In our tests on 56 compounds of Tl, Pb or Bi, HSE06 without spin–orbit coupling missed the measured gap by 0.5 eV on average, and was usually too wide.", "Coordinates of k are in the reciprocal axes of the conventional cell.", "The remaining notes are on the crystal's structure and ground state.", "With spin–orbit coupling a gap in r²SCAN is usually too narrow, so it needn't be nearer the real one than the gap without."], "caution": "Some of these results are doubtful; see the notes after them.", "structure": {"cell": {"a": 5.812, "c": 14.586}, "sites": [["Na", "3a", 0, 0, 0], ["Bi", "3a", 0, 0, 0.2204], ["Bi", "3a", 0, 0, 0.7216], ["Sb", "3a", 0, 0, 0.5125], ["O", "9b", 0.0303, 0.7559, 0.6054], ["O", "9b", 0.0843, 0.3387, 0.1132]], "relaxed_in": "r²SCAN", "starting_structure": "a calculated one from the Alexandria database"}, "values": {"refractive_index_at_long_wavelengths": 2.18, "electronic_permittivity": 4.76, "refractive_index_at_589_nm": 2.26, "refractive_index_at_589_nm_by_polarisation": {"across c": 2.28, "along c": 2.22}, "birefringence_at_long_wavelengths": 0.045, "birefringence_at_589_nm": 0.056, "abbe_number": 21, "onset_of_direct_absorption_at_1_per_μm_eV": 4.44, "onset_above_band_gap_eV": 0.09, "onset_of_direct_absorption_at_10_per_μm_eV": 4.45, "direct_absorption_at_589_nm_per_μm": 0, "efficiency_of_an_ideal_solar_cell_0.5_μm_thick_by_direct_absorption_percent": 0.0}, "ground_state": {"method": "r²SCAN", "program": "dft", "energy_above_hull_meV_per_atom": 28, "magnetic_order": "none"}, "notes_on_the_results": {"notes": ["Every transition is moved up by 0.72 eV, which makes the least direct gap 4.44 eV, as in HSE06. The band gap in HSE06 is 4.36 eV, and without phonons nothing is absorbed between the two.", "The transition across r²SCAN's least direct gap, at a point near k = (0.06, 0.41, 1.06), is allowed: its Kane energy 2|p|²/m is 1.10 eV, as a mean over polarisations (1.4 across c and 0.55 along c).", "Up to 11 eV, the mean ε₂, smoothed by 0.1 eV, has peaks of 4.9 at 5.2 eV and 8.4 at 6.3 eV.", "Spin–orbit coupling, which is left out, narrows the least direct gap by 0.68 eV, and may move the onsets by as much.", "The remaining notes are on the crystal's structure and ground state.", "Without spin–orbit coupling, a wide gap in r²SCAN of an oxide of Bi is typically within about 10% of the measured edge of absorption."]}, "run_times": {"this_property": ["HSE06 single point with band energies (10 atoms, 50 k-points, bands at 5 k-points): 24 s on 16 vCPUs (Intel Xeon).", "r²SCAN single point with independent-particle optics (10 atoms, 5×5×5 k-mesh, 76 bands, k·p interpolation between the k-points): 20 s on 4 vCPUs (AMD EPYC).", "r²SCAN single point with independent-particle optics (10 atoms, 5×5×5 k-mesh, 1 k-point for the optics, 18 empty bands): 15 s on 4 vCPUs (Intel Xeon).", "Together these used 8.7 vCPU-minutes."]}}